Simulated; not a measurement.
{"formula": "Cr3PdP4", "space_group": "Pm", "property": "orbital make-up of the electronic states", "method": {"name": "r²SCAN, with Löwdin's projections of the states", "program": "our DFT code", "known_error": "In our tests on 61 crystals, our DFT code and VASP agreed within 0.05 eV on a centre and 1 point on a share nine times in ten, but another choice of orbitals often changes a share by 10 to 60% of itself, and typically moves a centre by 0.1 eV, or by 0.3 for an early metal's d and 0.7 for a metal's p."}, "notes": ["Our DFT code projects the states on free atoms' orbitals, made orthogonal by Löwdin's method, and our own script averages over energy, so counts and shares are approximate.", "A shell's centre is the mean energy of the middle 80% of its filled states, over all its element's atoms, and its marks are the means around their 10% and 90% points. Its count includes its share of the bonds, so a formally empty shell has one too.", "Energies are from the Fermi level, and states are counted down to −12 eV, or −17 for Cr 3d and P 3p. A shell may have gaps between its marks, so its centre is a mean and needn't be a level. Weight in a distant band can pull a mark far out, and the centre too.", "Densities of states are of both spins, and are converged to about 5%, except beside narrow peaks and in dips. Those at the Fermi level are averaged over about 0.1 eV, so beside a steep edge they take in its tail.", "The rest of the states lies in shells that aren't named, such as most elements' outer s, or in no orbital, as between the atoms. Most metals' empty p shells aren't projected on, so their neighbours' counts and shares take in part of that weight.", "The remaining notes are on the crystal's structure and ground state.", "r²SCAN puts the magnetic metals Cr, Fe and Co too low in energy beside many of their compounds, so one that has been made can seem unstable, most of all where that element is among its competing phases.", "r²SCAN can give a metal moments that are too large, or that the real one lacks, and can choose the wrong order."], "caution": "The crystal's structure or ground state is in some doubt; see the notes after the results.", "values": {"filled_shells": {"Cr 3d": {"electrons_per_atom": 5.1, "centre_eV": -2.47, "lower_mark_eV": -6.0, "upper_mark_eV": -0.7}, "Pd 4d": {"electrons_per_atom": 9.1, "centre_eV": -4.21, "lower_mark_eV": -6.3, "upper_mark_eV": -1.9}, "P 3p": {"electrons_per_atom": 3.6, "centre_eV": -4.21, "lower_mark_eV": -6.9, "upper_mark_eV": -1.5}}, "states_at_the_fermi_level_per_eV_per_atom": 0.57, "mean_states_per_eV_per_atom_in_ranges_from_the_fermi_level": {"−1.5 to 0 eV": 0.6, "−0.3 to 0 eV": 0.56, "0 to 0.3 eV": 0.51, "0 to 1.5 eV": 0.53}, "shares_at_the_fermi_level_percent": {"Cr 3d": 58, "P 3p": 23, "Pd 4d": 10, "the rest": 8}, "states_at_the_fermi_level_per_eV_per_atom_of_its_element": {"Cr 3d": 0.89, "Pd 4d": 0.47, "P 3p": 0.27}}, "structure": {"cell": {"a": 5.387, "b": 3.445, "c": 6.035, "beta": 90.18}, "sites": [["Cr", "1a", 0, 0, 0], ["Cr", "1a", 0.4983, 0, 0.9256], ["Cr", "1b", 0.5167, 0.5, 0.5219], ["Pd", "1b", 0.0154, 0.5, 0.4125], ["P", "1a", 0.3245, 0, 0.2883], ["P", "1a", 0.7933, 0, 0.6457], ["P", "1b", 0.2199, 0.5, 0.8029], ["P", "1b", 0.686, 0.5, 0.1387]], "relaxed_in": "r²SCAN", "starting_structure": "a guess, made by putting other elements into another crystal's structure, and relaxing or resizing it with learned potentials"}, "ground_state": {"method": "r²SCAN", "program": "our DFT code", "energy_above_hull_meV_per_atom": 80, "magnetic_order": "ferrimagnetic", "kind_of_order_is_decided_in_this_method": false}, "notes_on_the_results": {"notes": ["Within 1.5 eV of the Fermi level the density of states, per eV and atom and averaged over about 0.1 eV, is highest (0.88) at the lower end of that range. Within 1.5 eV of the Fermi level it is lowest (0.31) at −0.50 eV.", "The remaining notes are on the crystal's structure and ground state.", "The magnetic order is undecided, since the lowest states are too close to rank with confidence.", "Against the structure on which the magnetic orders were first compared, the lowest one's relaxation strains the crystal by up to 1.5% and shifts atoms by up to 0.06 Å."]}, "run_times": {"this_property": ["Our DFT code, r²SCAN single point with density of states (8 atoms, 420 k-points, 2,508-point k-mesh for the density of states, spin-polarised): 98 s on 16 vCPUs (AMD EPYC)."]}}